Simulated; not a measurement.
{"formula": "EuIr4In2Ge4", "space_group": "I-42m", "property": "electronic permittivity and Born charges", "method": {"name": "HSE06 perturbation theory, with the ions held, on the structure from r²SCAN, in its magnetic order", "program": "dft", "known_error": "In our tests of HSE06 on 15 magnetic insulators, beside four in which it gave no value or didn't finish, the electronic permittivity was typically 6% from the measured one, and no crystal's mean error was much over 10%, except in two compounds of Eu, whose values were 20 and 51% too high."}, "notes": ["The indices and the reflectance, at normal incidence, hold well below the gap and above the vibrations, and the polarisability is by Clausius and Mossotti's relation. A single permittivity is a mean over directions, and the single index and the reflectance follow from the mean electronic permittivity. The principal indices are listed lowest first, and the birefringence is their spread.", "Tensors have x along a and y in the plane of a and b, and a Born tensor is that of the atom at its site's listed position, with a row for each direction of the field.", "The structure's stability wasn't tested in HSE06.", "The remaining notes are on the crystal's structure and ground state.", "r²SCAN puts Eu's filled 4f levels too high, which narrows the gap of a compound of divalent Eu or closes it, and its volume can be 5% too small.", "In an intermetallic compound, boride, carbide or silicide of a transition metal, the gap in r²SCAN can be too wide as well as too narrow.", "r²SCAN can choose the wrong magnetic order, or give one to a crystal that really has none."], "caution": "Some of these results are doubtful; see the notes after them.", "values": {"electronic_permittivity": 19.1, "refractive_index": 4.37, "principal_refractive_indices": [4.132, 4.489, 4.489], "birefringence": 0.356, "reflectance_below_the_gap": 0.394, "electronic_polarisability_Å3_per_formula_unit": 43.0, "electronic_permittivity_tensor": [[20.1, 0, 0], [0, 20.1, 0], [0, 0, 17.1]], "born_charges_e": [{"site": "Eu", "mean": 2.04, "tensor": [[2.01, 0, 0], [0, 2.01, 0], [0, 0, 2.11]]}, {"site": "Ir", "mean": -5.68, "tensor": [[-5.81, -0.81, 0.65], [-0.81, -5.81, 0.65], [0.63, 0.63, -5.42]]}, {"site": "In", "mean": 3.26, "tensor": [[6.05, 0, 0], [0, 1.7, 0], [0, 0, 2.03]]}, {"site": "Ge", "mean": 3.54, "tensor": [[3.37, 0.35, 1.3], [0.35, 3.37, 1.3], [1.06, 1.06, 3.88]]}]}, "structure": {"cell": {"a": 6.941, "c": 8.714}, "sites": [["Eu", "2a", 0, 0, 0], ["Ir", "8i", 0.1592, 0.1592, 0.3978], ["In", "4c", 0, 0.5, 0], ["Ge", "8i", 0.1817, 0.1817, 0.694]], "relaxed_in": "r²SCAN", "starting_structure": "a calculated one from the Materials Project"}, "ground_state": {"method": "r²SCAN", "program": "dft", "energy_above_hull_meV_per_atom": 0, "magnetic_order": "antiferromagnetic"}, "notes_on_the_results": {"notes": ["Where the gap without exact exchange is narrow or closed, as it is here, HSE06's electronic permittivity can be far off.", "Spin–orbit coupling closes the gap in r²SCAN, so these values, which leave it out, may be far off."]}, "run_times": {"this_property": ["HSE06 single point (22 atoms, 36 k-points, spin-polarised): 1.9 min on 16 vCPUs (Intel Xeon).", "HSE06 DFPT permittivity and Born charges with their ground state (22 atoms, 36 k-points, further k-points of its own for the field's response, spin-polarised): 39 min on 32 vCPUs (Intel Xeon).", "Together these used 21 vCPU-hours."]}}